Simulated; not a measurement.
{"material": "Sc3Cu4Si4", "space_group": "Immm (71)", "method": "Plane-wave PAW DFT in our DFT code, on a perfect, fully ordered crystal, which may really be disordered, or stable only at another pressure or temperature. The main method, r²SCAN, relaxed it at 0 K within its space group, and searched its primitive cell for a lower electronic or magnetic state. Its Fermi surface is in r²SCAN, PBEsol, LAK (the meta-GGA of Lebeda, Aschebrock and Kümmel) and HSE06, all from that structure and any moments, with no further search. Spin–orbit coupling is left out unless it's named. The interpolated bands were cut into sheets at a row of energies, for a thermal mean at 295 K, and Chambers's formula was summed over the electrons' semiclassical orbits on them, without magnetic breakdown. Except in any section on phonons, the scattering isn't calculated. Every state is assumed to have either the same mean free path λ or the same relaxation time, whose size then cancels from the weak-field Hall coefficient.", "definitions": "The Hall tensor R is that of E = (R B) × J, and is negative for electrons. Its mean is a third of its trace. The Hall density is 1/|eR|, from that mean, and counts the carriers only for a single round pocket. ρλ is the resistivity times an equal path, and its mean is that of the mean conductivity. The Hall mobility is the size of the mean R over the mean resistivity, so in an anisotropic metal it mixes directions. It's left out where the anisotropy is extreme, or puts it above the mobility for every choice of axes. The ballistic conductance is per area of the named plane. x lies along a, y in the plane of a and b, and z at right angles to both.", "tests": "Our tests, as shares of a Hall tensor's largest component (or of 0.5e-10 m³/C, if that is more), for assumed scattering: in the main method, finer meshes and sheets moved about 4,000 metals' tensors at 0 K by a median 0.3%, about one in 100 by over 10%, and the worst by 56%. Our own sum over the triangles stands in for the orbits where the usual sheets failed, where ρλ differs over tenfold between directions, or where the tensors at 0 and 295 K lie very far apart. In PBEsol, VASP with BoltzTraP2 repeated 131 cells of up to 8 atoms within a median 2.5% for equal paths and 5% for equal times, though a tenth were over about 20% off, and the worst 73%. The finer settings moved the mean transverse magnetoresistance at 100 T nm by a median 0.3% of itself and up to 20%, where it's over 0.001%. HSE06's k-mesh is twice as coarse as the others', and neither it nor the phonons' meshes were tested.", "lab_check": "Our Hall coefficients missed their lab check, which was fixed beforehand for equal paths. In 15 nonmagnetic compounds at room temperature, two of them silicides and none an aluminide, the main method's differed from the measured ones by a median 59%, with one sign wrong, and 5 of 14 elements' signs were wrong too. For equal times the compounds' differed by 57%, with no sign wrong. With the phonons' own scattering they differed by 39%, with no sign wrong, in the 14 that gave a value. Most of the measurements are of films or were read off figures, and three doubtful ones were left out. Other studies of three of our worst misses, which we looked for only afterwards, differ from those used by up to tenfold and lie nearer to ours, so these figures may overstate our errors up to twofold.", "series": ["Crystals in Immm with 4 Cu, 2+2 Si and 1+2 X in the primitive cell: Hall coefficients"], "doubts": ["Some of these results are doubtful; see the notes after them."], "with_the_phonons'_scattering": "Its phonons weren't calculated, so its stability is unchecked too.", "Hall_coefficient_at_295_K_for_assumed_scattering_1e-10_m3_C": {"r²SCAN": {"equal_mean_free_paths": {"field along a": 7.7, "field along b": 1.2, "field along c": 12.5, "mean": 7.14}, "equal_relaxation_times": {"field along a": 4.0, "field along b": -2.43, "field along c": 10.4, "mean": 3.98}}, "PBEsol": {"equal_mean_free_paths": {"field along a": 9.86, "field along b": 0.967, "field along c": 12.7, "mean": 7.83}, "equal_relaxation_times": {"field along a": 5.65, "field along b": -2.8, "field along c": 10.3, "mean": 4.39}}, "LAK": {"equal_mean_free_paths": {"field along a": 8.2, "field along b": 1.98, "field along c": 12.5, "mean": 7.55}, "equal_relaxation_times": {"field along a": 4.63, "field along b": -2.06, "field along c": 10.6, "mean": 4.4}}, "HSE06": {"equal_mean_free_paths": {"field along a": 8.14, "field along b": 4.58, "field along c": 11.7, "mean": 8.13}, "equal_relaxation_times": {"field along a": 5.55, "field along b": -0.914, "field along c": 10.0, "mean": 4.88}}}, "its_mean_for_equal_paths": {"sign": "All 4 methods with a value have it positive, though they share that assumption.", "range_across_methods_1e-10_m3_C": 0.99, "as_percent_of_their_mean_size": 13.0}, "from_that_mean": {"r²SCAN": {"sign": "as of holes", "Hall_density_1e22_per_cm3": 0.874, "Hall_density_per_atom": 0.13, "Hall_mobility_for_each_nm_of_path_cm2_V_s": 2.52}, "PBEsol": {"sign": "as of holes", "Hall_density_1e22_per_cm3": 0.797, "Hall_density_per_atom": 0.119, "Hall_mobility_for_each_nm_of_path_cm2_V_s": 2.86}, "LAK": {"sign": "as of holes", "Hall_density_1e22_per_cm3": 0.827, "Hall_density_per_atom": 0.123, "Hall_mobility_for_each_nm_of_path_cm2_V_s": 2.67}, "HSE06": {"sign": "as of holes", "Hall_density_1e22_per_cm3": 0.768, "Hall_density_per_atom": 0.114, "Hall_mobility_for_each_nm_of_path_cm2_V_s": 2.84}}, "by_band_in_r²SCAN_for_equal_paths": {"about": "The bands near the Fermi level, upwards in energy, but for those with next to no part. Two that a screw axis sticks together on a face of the zone count as one.", "bands": [{"percent_of_the_conductivity": 0.0, "part_of_the_mean_Hall_coefficient_1e-10_m3_C": 0.055}, {"percent_of_the_conductivity": 40.2, "part_of_the_mean_Hall_coefficient_1e-10_m3_C": 5.3}, {"percent_of_the_conductivity": 59.7, "part_of_the_mean_Hall_coefficient_1e-10_m3_C": 1.79}]}, "magnetoresistance": {"about": "The rise of the resistivity in a field, in % and to no finer than 0.001, for equal paths. It depends only on the field times the path. A mean is over fields and currents along x, y and z. These values have no lab check.", "transverse_mean": {"r²SCAN": {"100 T nm": 1.2, "1000 T nm": 30.0}, "PBEsol": {"100 T nm": 1.1, "1000 T nm": 31.0}, "LAK": {"100 T nm": 1.1, "1000 T nm": 31.0}, "HSE06": {"100 T nm": 1.1, "1000 T nm": 31.0}}, "longitudinal_mean": {"r²SCAN": {"100 T nm": 0.37, "1000 T nm": 5.8}, "PBEsol": {"100 T nm": 0.37, "1000 T nm": 5.9}, "LAK": {"100 T nm": 0.37, "1000 T nm": 5.8}, "HSE06": {"100 T nm": 0.38, "1000 T nm": 6.3}}, "in_r²SCAN_at_100_T_nm": {"field along x": {"current along x": 0.22, "current along y": 0.81, "current along z": 1.5}, "field along y": {"current along x": 0.87, "current along y": 0.26, "current along z": 1.6}, "field along z": {"current along x": 1.3, "current along y": 0.92, "current along z": 0.62}}}, "Fermi_surface": {"r²SCAN": {"rho_lambda_1e-16_ohm_m2": {"along a": 21.6, "along b": 25.4, "along c": 49.4, "mean": 28.3}, "mean_speed_1e5_m_s": 5.78, "ballistic_conductance_1e15_S_m2": {"(001)": 0.184, "(100)": 0.307, "(010)": 0.264, "(110)": 0.315, "(101)": 0.299, "(011)": 0.262, "(111)": 0.307}}, "PBEsol": {"rho_lambda_1e-16_ohm_m2": {"along a": 20.8, "along b": 24.9, "along c": 46.7, "mean": 27.4}, "mean_speed_1e5_m_s": 5.43, "ballistic_conductance_1e15_S_m2": {"(001)": 0.192, "(100)": 0.319, "(010)": 0.268, "(110)": 0.324, "(101)": 0.31, "(011)": 0.268, "(111)": 0.316}}, "LAK": {"rho_lambda_1e-16_ohm_m2": {"along a": 21.5, "along b": 25.2, "along c": 49.9, "mean": 28.3}, "mean_speed_1e5_m_s": 5.86, "ballistic_conductance_1e15_S_m2": {"(001)": 0.183, "(100)": 0.308, "(010)": 0.266, "(110)": 0.316, "(101)": 0.3, "(011)": 0.263, "(111)": 0.308}}, "HSE06": {"rho_lambda_1e-16_ohm_m2": {"along a": 21.5, "along b": 25.7, "along c": 51.9, "mean": 28.6}, "mean_speed_1e5_m_s": 7.1, "ballistic_conductance_1e15_S_m2": {"(001)": 0.18, "(100)": 0.307, "(010)": 0.262, "(110)": 0.313, "(101)": 0.299, "(011)": 0.258, "(111)": 0.305}}}, "at_0_K": {"Hall_coefficient_1e-10_m3_C": {"r²SCAN": {"equal_mean_free_paths": {"field along a": 7.9, "field along b": 0.614, "field along c": 13.0, "mean": 7.16}, "equal_relaxation_times": {"field along a": 3.81, "field along b": -2.38, "field along c": 10.4, "mean": 3.95}}}, "largest_change_of_a_component_with_finer_meshes_and_sheets_in_r²SCAN": {"equal_mean_free_paths": {"1e-10_m3_C": 0.019, "percent_of_the_largest_component": 0.1}, "equal_relaxation_times": {"1e-10_m3_C": 0.01, "percent_of_the_largest_component": 0.1}}}, "copper_calculated_likewise": {"Hall_coefficient_at_295_K_1e-10_m3_C": {"with_the_phonons'_scattering": {"r²SCAN": -0.399, "PBEsol": -0.389, "RPBE": -0.477}, "equal_mean_free_paths": {"r²SCAN": -0.357, "PBEsol": -0.358, "LAK": -0.35, "HSE06": -0.375}, "equal_relaxation_times": {"r²SCAN": -0.452, "PBEsol": -0.453, "LAK": -0.444, "HSE06": -0.472}}, "transverse_magnetoresistance_at_100_T_nm_percent": {"r²SCAN": 0.027, "PBEsol": 0.027, "LAK": 0.027, "HSE06": 0.028}}, "structure_in_r²SCAN": {"conventional_cell": {"lengths_A": [3.9399, 6.3891, 13.0219], "angles_deg": [90.0, 90.0, 90.0]}, "primitive_vectors_A": [[-1.97, 3.1945, 6.5109], [1.97, -3.1945, 6.5109], [1.97, 3.1945, -6.5109]], "fractional_sites": [["Sc", 0.0, 0.0, 0.0], ["Sc", 0.3735, 0.8735, 0.5], ["Sc", 0.6265, 0.1265, 0.5], ["Cu", 0.6343, 0.3282, 0.3061], ["Cu", 0.0222, 0.3282, 0.6939], ["Cu", 0.9778, 0.6718, 0.3061], ["Cu", 0.3657, 0.6718, 0.6939], ["Si", 0.687, 0.5, 0.187], ["Si", 0.313, 0.5, 0.813], ["Si", 0.2168, 0.2168, 0.0], ["Si", 0.7832, 0.7832, 0.0]]}, "notes_on_the_results": {"doubts": ["For a field along at least one axis, the Hall coefficient's sign depends on the scattering.", "In r²SCAN its ρλ differs 2.3-fold between directions, so a polycrystal's Hall coefficient can lie far from this mean."]}, "run_times": ["relaxation of the crystal in our DFT code, with no result as it ran out of memory: 522 s on 32 vCPUs (AMD EPYC).", "r²SCAN relaxation of the crystal, with a search for lower electronic states, in our DFT code (11 atoms): 99 s on one H100.", "r²SCAN Fermi sheets at 295 K, with their orbits in a magnetic field, in our DFT code (11 atoms): 416 s on 16 vCPUs (Intel Xeon).", "r²SCAN Fermi sheets at 0 K, with their orbits in a magnetic field, in our DFT code, 2 runs (11 atoms): 57 to 80 s each on 16 vCPUs (AMD EPYC, AMD EPYC 9R45).", "PBEsol Fermi sheets at 295 K, with their orbits in a magnetic field, in our DFT code (11 atoms): 283 s on 16 vCPUs (Intel Xeon).", "LAK Fermi sheets at 295 K, with their orbits in a magnetic field, in our DFT code (11 atoms): 355 s on 16 vCPUs (Intel Xeon).", "HSE06 Fermi sheets at 295 K, with their orbits in a magnetic field, in our DFT code (11 atoms): 837 s on 16 vCPUs (Intel Xeon)."]}